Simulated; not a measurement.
{"formula": "Y2Zn3Sn3", "space_group": "Pmmm", "property": "electric field gradients and quadrupole couplings", "method": {"name": "r²SCAN", "program": "dft", "known_error": "In our tests on 74 crystals, 83 quadrupole couplings of various elements lay typically 10% from the measured ones, and within 25% four times in five, though small ones can be far off."}, "notes": ["The gradients are for atoms at rest. Vzz is the tensor's principal value of largest size. A coupling is the size of eQVzz/h, for the isotope's tabulated quadrupole moment Q (Stone, IAEA, INDC(NDS)-0833, 2021). A site's number counts its element's sites in the structure's order.", "Spin–orbit coupling is left out, which can move the gradients at and beside Sn. In our tests it moved some heavy elements' by next to nothing, and Bi's in Bi₂Se₃ by over half.", "The remaining notes are on the crystal's structure and ground state.", "r²SCAN puts grey tin, the reference for Sn, about 0.1 eV per atom too far below white tin, the metal (against the real difference in Mehl et al., arXiv:2010.07168). So a metal's formation energy can be about 0.1 eV too high for each Sn atom, as our fit to measured intermetallics also finds, with a wide scatter. That changes its energy above the hull only where elemental Sn is a competing phase."], "caution": "Some of these results are doubtful; see the notes after them.", "values": {"sites": {"Y": {"Vzz_1e21_V_per_m2": -0.75, "asymmetry": 0.32}, "Zn1": {"Vzz_1e21_V_per_m2": -3.46, "asymmetry": 0.56, "Vzz_axis": "along c", "isotope": "67Zn", "quadrupole_coupling_size_MHz": 10.2, "highest_NQR_line_MHz": 2.91}, "Zn2": {"Vzz_1e21_V_per_m2": 3.19, "asymmetry": 0.21, "Vzz_axis": "along c", "isotope": "67Zn", "quadrupole_coupling_size_MHz": 9.4, "highest_NQR_line_MHz": 2.8}, "Sn1": {"Vzz_1e21_V_per_m2": 19.2, "asymmetry": 0.08}, "Sn2": {"Vzz_1e21_V_per_m2": 20.0, "asymmetry": 0.56}, "Sn3": {"Vzz_1e21_V_per_m2": 19.2, "asymmetry": 0.39}}}, "structure": {"cell": {"a": 4.431, "b": 4.461, "c": 8.826}, "sites": [["Y", "2q", 0, 0, 0.248], ["Zn", "1e", 0, 0.5, 0], ["Zn", "2t", 0.5, 0.5, 0.2233], ["Sn", "1b", 0.5, 0, 0], ["Sn", "1d", 0.5, 0, 0.5], ["Sn", "1g", 0, 0.5, 0.5]], "relaxed_in": "r²SCAN", "starting_structure": "a guess, made by putting other elements into a known structure and scaling its cell"}, "ground_state": {"method": "r²SCAN", "program": "dft", "energy_above_hull_meV_per_atom": 119, "magnetic_order": "none"}, "notes_on_the_results": {"notes": ["At Y, Sn1, Sn2 and Sn3, a coarser mesh of k-points may change the gradient by up to a quarter, or by 0.04 × 10²¹ V/m² where it is small."]}, "run_times": {"this_property": ["r²SCAN single point with electric field gradients, 2 runs (8 atoms): 10 s (1,000 k-points) and 19 s (2,352 k-points) on 16 vCPUs (AMD EPYC)."]}}